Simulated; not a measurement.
{"formula": "Mn2Al3Si3O11(OH)3", "space_group": "P2_1/m", "property": "relaxed structure and ground state", "method": {"name": "vdW-DF2", "program": "VASP 6.6.1", "in_general": "The crystal is relaxed with density functional theory in VASP, a plane-wave PAW code, using vdW-DF2, a nonlocal van der Waals functional, with spin. DFT starts from a learned potential's guess (PET-MAD or PET-OMat) where that lies near the starting structure, and from the starting structure too where the guess goes far. A few collinear magnetic orders are tried wherever a moment survives, and the relaxation keeps the starting symmetry unless such an order lowers it. All this is at 0 K, for perfectly ordered crystals, without zero-point energy, spin–orbit coupling or a Hubbard U. VASP gives the energies, forces and stresses, and our own optimiser moves the atoms and the cell, with the stress corrected for the finite cutoff.", "caveats": ["This functional's exchange is a GGA's, which makes a magnetic insulator's gap far too narrow, or closes it. In our test rev-vdW-DF2 gave NiCl₂ 1.0 eV, where HSE06 gave 4.2.", "This is ideal sursassite. The mineral also holds some Ca, Mg and Fe."]}, "notes": ["This functional's exchange is a GGA's, which makes a magnetic insulator's gap far too narrow, or closes it. In our test rev-vdW-DF2 gave NiCl₂ 1.0 eV, where HSE06 gave 4.2."], "structure": {"cell": {"a": 8.839, "b": 5.876, "c": 9.911, "beta": 109.26}, "sites": [["Mn", "2e", 0.2513, 0.25, 0.3251], ["Mn", "2e", 0.3329, 0.25, 0.6897], ["Al", "2a", 0, 0, 0], ["Al", "2b", 0.5, 0, 0], ["Al", "2c", 0, 0, 0.5], ["H", "2e", 0.0499, 0.25, 0.7267], ["H", "2e", 0.2033, 0.25, 0.9647], ["H", "2e", 0.4482, 0.25, 0.1726], ["Si", "2e", 0.6576, 0.25, 0.4895], ["Si", "2e", 0.7053, 0.25, 0.8051], ["Si", "2e", 0.8086, 0.25, 0.1942], ["O", "2e", 0.0603, 0.25, 0.6296], ["O", "2e", 0.0857, 0.25, 0.9244], ["O", "2e", 0.4146, 0.25, 0.0663], ["O", "2e", 0.4954, 0.25, 0.3538], ["O", "2e", 0.5694, 0.25, 0.8903], ["O", "2e", 0.5933, 0.25, 0.6326], ["O", "2e", 0.9152, 0.25, 0.0849], ["O", "2e", 0.9476, 0.25, 0.3607], ["O", "4f", 0.187, 0.5178, 0.1664], ["O", "4f", 0.2276, 0.5143, 0.4992], ["O", "4f", 0.3074, 0.5236, 0.8339]], "relaxed_in": "vdW-DF2", "starting_structure": "a measured one from the Crystallography Open Database", "before_relaxation": {"space_group": "P2_1/m", "cell": {"a": 8.709, "b": 5.794, "c": 9.779, "beta": 108.95}, "sites": [["Mn", "2e", 0.2283, 0.25, 0.3252], ["Mn", "2e", 0.33, 0.25, 0.6869], ["Al", "2a", 0, 0, 0], ["Al", "2b", 0.5, 0, 0], ["Al", "2c", 0, 0, 0.5], ["H", "2e", 0.06, 0.25, 0.731], ["H", "2e", 0.2068, 0.25, 0.966], ["H", "2e", 0.44, 0.25, 0.176], ["Si", "2e", 0.6545, 0.25, 0.4941], ["Si", "2e", 0.7065, 0.25, 0.8067], ["Si", "2e", 0.8072, 0.25, 0.1917], ["O", "2e", 0.0627, 0.25, 0.631], ["O", "2e", 0.0879, 0.25, 0.9272], ["O", "2e", 0.4152, 0.25, 0.0706], ["O", "2e", 0.4888, 0.25, 0.3565], ["O", "2e", 0.5714, 0.25, 0.8935], ["O", "2e", 0.5893, 0.25, 0.6366], ["O", "2e", 0.9141, 0.25, 0.0807], ["O", "2e", 0.9487, 0.25, 0.3515], ["O", "4f", 0.1858, 0.5177, 0.1668], ["O", "4f", 0.2399, 0.5132, 0.4995], ["O", "4f", 0.3093, 0.5246, 0.837]]}}, "values": {"volume_Å3_per_atom": 9.72, "density_g_per_cm3": 3.43, "formation_energy_eV_per_atom": -2.52, "band_gap_eV": 2.2, "least_direct_gap_eV": 2.21, "magnetic_order": "antiferromagnetic", "net_spin_moment_μB_per_formula_unit": 0.0, "largest_atomic_spin_moment_μB": 4.22}, "measured": ["The calculation began from the structure of COD 9013690 (Nagashima et al., American Mineralogist, 2009, doi:10.2138/am.2009.3223)."], "notes_on_the_results": {"notes": ["Relaxed Mn₂Al₃Si₃O₁₁(OH)₃: space group P2_1/m, 50 atoms in the primitive cell, 9.72 Å³ per atom, 3.43 g/cm³", "Neighbours: Mn1 has 6 O (5 at 2.08 to 2.38 and 1 at 2.82 Å) [3 more O at 3.14 to 3.21 Å]. Mn2 has 7 O at 2.21 to 2.55 Å. Al1 and Al2 have 6 O at 1.87 to 2.04 Å [AlO₆ octahedron, angles 81 to 99°]. Al3 has 6 O (2 at 1.91, 2 at 1.96 and 2 at 2.02 Å) [AlO₆ octahedron, angles 81 to 99°]. H1 and H2 have 1 O at 0.98 to 1.00 Å, and face 1 O at 1.81 to 1.88 Å (O–H···O 166 to 171°). H3 has 1 O at 1.00 Å, and faces 1 O at 1.70 Å (O–H···O 177°). Si1, Si2 and Si3 have 4 O at 1.61 to 1.70 Å [SiO₄ tetrahedron, angles 103 to 114°]. O1 has 1 H at 1.00 Å, 2 Al at 1.91 Å (Al–O–Al 101°) and 1 Mn at 2.28 Å. O2 and O3 have 1 H at 0.98 to 1.00 Å and 2 Al at 1.87 to 1.92 Å (Al–O–Al 100 to 104°). O4 has 1 Si at 1.61 Å and 1 Mn at 2.08 Å (Si–O–Mn 135°). O5 has 1 Si at 1.68 Å, 2 Al at 2.04 Å and 1 Mn at 2.36 Å. O6 has 2 Si at 1.67 and 1.69 Å (127° apart) and 1 Mn at 2.55 Å. O7 has 1 Si at 1.65 Å and 2 Al at 1.96 Å. O8 has 1 Si at 1.70 Å, 2 Al at 1.96 Å and 1 Mn at 2.82 Å. O9 and O11 have 1 Si at 1.63 to 1.65 Å, 1 Al at 1.91 to 1.94 Å (Si–O–Al 119 to 122°) and 1 Mn at 2.16 to 2.21 Å. O10 has 1 Si at 1.70 Å, 1 Al at 2.02 Å (Si–O–Al 127°) and 2 Mn at 2.38 Å. The shortest Al–Al distance is 2.94 Å, Si–Si 3.02 Å, Al–Si 3.06 Å, Mn–Si 3.11 Å, Mn–Al 3.27 Å and Mn–Mn 3.44 Å.", "Formation energy: −2.520 eV per atom, from antiferromagnetic γ-Mn (space group I4/mmm, not its usual form), fcc Al (space group Fm-3m), H₂ molecules, Si (space group Fd-3m) and O₂ molecules.", "Magnetism: antiferromagnetic, with no net moment. Spins are opposed in all of the Mn1–Mn2 pairs at 3.44 Å and in none at 4.75 Å. The spins form alternating (001) layers, 3.4 to 5.9 Å apart. The moments within atomic spheres, whose radii are about 0.4 of each atom's shortest bond and so grow with it, are Mn1 ±4.07, Mn2 ±4.22, O4 ±0.06, O9 ±0.04, O11 ±0.04 μB. A doubled cell would be over our limit of 80 atoms, so spins that are one cell apart were parallel in every start.", "This is the lowest state found from four collinear starts. On the structure relaxed from parallel spins, rougher runs with fewer k-points give the states these energies in meV per Mn, by the share of Mn1–Mn2 pairs that are opposed: this order (all at 3.44 Å and none at 4.75 Å), −7.9; all at 3.44 Å and all at 4.75 Å, −6.3; none at 3.44 Å and all at 4.75 Å, −3.7; parallel, 0. With the full k-points, and relaxed only where that promised a gain, this state lies 7.9 meV per Mn below parallel spins. Relaxing this order promised next to no gain, so its structure is the one to which the parallel start relaxed.", "Band gap (vdW-DF2): 2.20 eV, indirect, from the zone-boundary point k = (0.5, 0, 0) to the zone-boundary point k = (0.5, 0.5, 0). The least direct gap is 2.21 eV, at the zone-boundary point k = (0.5, 0, 0). Here k is in the reciprocal axes of the conventional cell."]}, "run_times": {"this_calculation": ["The learned potential PET-OMat, first guess at the structure, which DFT may not use (50 atoms): 17 s on 4 vCPUs (AMD EPYC).", "VASP, vdW-DF2 single point, 8 runs (50 atoms, spin-polarised): from 2.1 min (12 k-points, light settings) to 19 min (50 k-points) on 32 vCPUs, summing to 56 min.", "The learned potential PET-OMat, finite-difference Hessian to precondition DFT's relaxation (50 atoms): 20 s on 4 vCPUs (AMD EPYC).", "VASP, vdW-DF2 relaxation (50 atoms, 12 k-points, spin-polarised, 5 steps): 31 min on 32 vCPUs (Intel Xeon).", "VASP, vdW-DF2 single point with band energies (50 atoms, 50 k-points, bands at 104 k-points, spin-polarised): 51 min on 32 vCPUs (AMD EPYC).", "Together these used 74 vCPU-hours."]}}